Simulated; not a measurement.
{"formula": "CuFeSe2", "space_group": "P-42m", "property": "magnetic ground state among collinear orders", "method": {"name": "r²SCAN", "program": "dft", "known_error": "On insulators without a U in our tests, it told rightly whether a magnet has a net moment or is an antiferromagnet in 124 of 135, missed measured ordered moments by 0.4 μB on average, and gave an order to 9 of 22 that really have none. Its competing phases and elements may have used one too. Put on one zero, their energies agreed within 0.13 meV per atom in nine of ten, but about one magnetic run in fifty ended in another state."}, "notes": ["The moments are spins alone, and a site's is that within a sphere whose radius is about 0.4 of its atom's shortest bond.", "A real form can lie above another if it is made at high pressure or temperature. DFT can also misrank two forms, as r²SCAN puts rutile above anatase, and hcp Co above bcc.", "r²SCAN's large moments can open a gap in a chalcogenide or pnictide of Fe, Co or Ni that is really a metal, as FeSe is, though a real gap may also be over twice as wide."], "caution": "Some of these results are doubtful; see the notes after them.", "values": {"magnetic_order": "antiferromagnetic", "kind_of_order_is_decided_in_this_method": true, "net_moment_μB_per_formula_unit": 0.0, "site_moments_μB": {"Fe": [3.38, -3.38]}, "list_of_orders": [{"order": "the ground state's order (spins opposed in all of the Fe–Fe pairs at 3.94 Å, all at 5.51 Å and none at 5.58 Å)", "energy_meV_per_magnetic_atom": -405}, {"order": "spins opposed in all of the Fe–Fe pairs at 3.94 Å, half at 5.51 Å and none at 5.58 Å", "energy_meV_per_magnetic_atom": -392}, {"order": "spins opposed in all of the Fe–Fe pairs at 3.94 Å, none at 5.51 Å and none at 5.58 Å", "energy_meV_per_magnetic_atom": -378}, {"order": "spins opposed in half of the Fe–Fe pairs at 3.94 Å, none at 5.51 Å and all at 5.58 Å", "energy_meV_per_magnetic_atom": -224}, {"order": "parallel spins", "energy_meV_per_magnetic_atom": 0}]}, "structure": {"cell": {"a": 5.53, "c": 5.45}, "sites": [["Cu", "1a", 0, 0, 0], ["Cu", "1c", 0, 0, 0.5], ["Fe", "2e", 0.5, 0, 0], ["Se", "4n", 0.2599, 0.2599, 0.2549]], "relaxed_in": "r²SCAN", "starting_structure": "a measured one from the Crystallography Open Database"}, "ground_state": {"method": "r²SCAN", "program": "dft", "energy_above_hull_meV_per_atom": 25}, "notes_on_the_results": {"notes": ["By their coarse meshes of k-points, the list's energies can be several meV off.", "The crystal's relaxation began in space group P-42c with 16 atoms in the primitive cell, and ended within 0.03 Å of the higher symmetry of space group P-42m.", "The crystal lies 25 meV per atom above another structure of this formula, one from our own calculations in space group P-42m too but with its atoms arranged differently.", "Spins are opposed in all of the Fe–Fe pairs at 3.91 Å and in all at 5.45 Å.", "This is the lowest state found from 11 collinear starts. The list's distances and energies, per Fe, are from rougher runs with fewer k-points, on the structure relaxed from parallel spins. With the two compared states relaxed and with the full k-points, this state lies 418 meV per Fe below parallel spins. The list leaves out further states, from −209 up. In the list, the state at 0 is a metal."]}}